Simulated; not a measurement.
{"formula": "Sr2ZnGe2O7", "space_group": "P-42_1m", "property": "orbital make-up of the electronic states", "method": {"name": "r²SCAN, with Löwdin's projections of the states", "program": "our DFT code", "known_error": "In our tests on 61 crystals, our DFT code and VASP agreed within 0.05 eV on a centre and 1 point on a share nine times in ten, but another choice of orbitals often changes a share by 10 to 60% of itself, and typically moves a centre by 0.1 eV, or by 0.3 for an early metal's d and 0.7 for a metal's p."}, "notes": ["Our DFT code projects the states on free atoms' orbitals, made orthogonal by Löwdin's method, and our own script averages over energy, so counts and shares are approximate.", "A shell's centre is the mean energy of the middle 80% of its filled states, over all its element's atoms, and its marks are the means around their 10% and 90% points. Its count includes its share of the bonds, so a formally empty shell has one too.", "What a shell has below the lowest energy that is counted, as in the 2s bands of N, O and F, is left out, so its count can be short.", "In our tests against measurement (in arXiv:1505.05245 and arXiv:2007.11150), r²SCAN put the d states of Zn and Cd 1.6 to 3.2 eV too high.", "Energies are from the valence-band top, and states are counted down to −12 eV, or −17 for Zn 3d and Ge 4s. A shell may have gaps between its marks, so its centre is a mean and needn't be a level. Weight in a distant band can pull a mark far out, and the centre too.", "The shares of the highest filled and the lowest empty state are means over any states that are degenerate with them. Those within 0.3 eV can differ, since a flatter band nearby can outweigh that state.", "The empty d shell of Sr is projected on for the shares, and not for the counts.", "The d shell of Sr is wide enough to take in part of the neighbours' states, so its weight in the filled states can be too high.", "The remaining notes are on the crystal's structure and ground state.", "The gap in r²SCAN is typically 20 to 30% too narrow, by our tests."], "caution": "Some of these results are doubtful; see the notes after them.", "structure": {"cell": {"a": 8.153, "c": 5.33}, "sites": [["Sr", "4e", 0.1651, 0.6651, 0.4932], ["Zn", "2a", 0, 0, 0], ["Ge", "4e", 0.3569, 0.8569, 0.0474], ["O", "2c", 0, 0.5, 0.8199], ["O", "4e", 0.3616, 0.8616, 0.7245], ["O", "8f", 0.082, 0.1787, 0.7931]], "relaxed_in": "r²SCAN", "starting_structure": "a measured one from the Crystallography Open Database"}, "values": {"filled_shells": {"Zn 3d": {"electrons_per_atom": 9.9, "centre_eV": -3.45, "lower_mark_eV": -4.4, "upper_mark_eV": -0.8}, "Ge 4s": {"electrons_per_atom": 0.5, "centre_eV": -6.57, "lower_mark_eV": -7.6, "upper_mark_eV": -4.4}, "Ge 4p": {"electrons_per_atom": 1.0, "centre_eV": -3.61, "lower_mark_eV": -5.0, "upper_mark_eV": -1.8}, "O 2p": {"electrons_per_atom": 5.2, "centre_eV": -1.96, "lower_mark_eV": -4.9, "upper_mark_eV": -0.4}}, "shares_within_0.3_eV_of_the_valence_band_top_percent": {"O 2p": 79, "Zn 3d": 17, "Sr 4d": 1, "the rest": 2}, "shares_within_0.3_eV_of_the_conduction_band_bottom_percent": {"O 2p": 13, "Ge 4s": 11, "Sr 4d": 2, "Ge 4p": 1, "the rest": 74}, "shares_of_the_highest_filled_state_percent": {"O 2p": 80, "Zn 3d": 17, "Sr 4d": 1, "the rest": 2}, "shares_of_the_lowest_empty_state_percent": {"Ge 4s": 11, "O 2p": 10, "Sr 4d": 1, "the rest": 78}}, "ground_state": {"method": "r²SCAN", "program": "our DFT code", "energy_above_hull_meV_per_atom": 0, "magnetic_order": "none"}, "notes_on_the_results": {"notes": ["The rest of the states lies in shells that aren't named, such as most elements' outer s, or in no orbital, as between the atoms. At the conduction-band bottom it is so large that the named shells are a poor description. Most metals' empty p shells aren't projected on, so their neighbours' counts and shares take in part of that weight."]}, "run_times": {"this_property": ["Our DFT code, r²SCAN single point with density of states, 2 runs (24 atoms, 45 k-points, 539-point k-mesh for the density of states): 39 to 43 s each on 16 vCPUs (AMD EPYC).", "Of these, the runs added for the analysis of the shells (methods run: r²SCAN) used 11 vCPU-minutes.", "Of these, the runs added for the analysis of the band edges (methods run: r²SCAN) used 10 vCPU-minutes.", "A calculation may also rest on runs that weren't added for it."]}}